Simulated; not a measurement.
{"formula": "Cs3Tb2YTe6", "space_group": "C2/m", "property": "relaxed structure and formation energy", "method": {"name": "r²SCAN+rVV10", "program": "our DFT code"}, "notes": ["A learned potential took the relaxation's first steps, and DFT finished it. No distortion of lower symmetry was looked for, except any that an order of spins or orbitals brings, so the crystal may be unstable against one.", "The values with spin–orbit coupling rest on a further run, with no atom moved. All the others leave it out. In our tests on six compounds, our DFT code and VASP differed by 0.01 eV per atom on average in the coupling's effect on the formation energy.", "The hull is built from a list of measured and predicted phases of these elements, in the same method. Most of those were relaxed by a learned potential and then loosely by DFT, which in a few left the potential's cell as it was.", "A label such as Cs1 counts that element's sites, in the structure's order.", "The formation energy is relative to bcc Cs, hcp Tb (taken without spin, though weak 5d moments would lower that metal by about 20 meV per atom in r²SCAN with 4f frozen), hcp Y (ferromagnetic in r²SCAN+rVV10, unlike the real metal; the moments lower that metal by about 40 meV per Y atom) and trigonal Te.", "Our list of phases has no other structure of this formula, so none was compared.", "Tb is calculated as trivalent, with its 4f electrons held in the core, so their moment and levels are left out. Its PAW file is pslibrary's, regenerated with an added f projector that was set by agreement with VASP.", "Holding 4f in the core leaves false steps in formation energy from one lanthanide to the next. The energy above the hull mostly cancels these steps. A frozen 4f shell overstates the lanthanides' contraction. In our r²SCAN tests against measured cells, insulators' volumes were typically 2% too large with Pr or Nd and 1 to 2% too small with Dy to Tm, against 0.5% too large with Y, La or Lu.", "The gap in r²SCAN+rVV10 is typically 20 to 30% too narrow, by our tests.", "With spin–orbit coupling a gap in r²SCAN+rVV10 is usually too narrow, so it needn't be nearer the real one than the gap without.", "Its values with spin–orbit coupling are our DFT code's without it, plus the changes that VASP finds in r²SCAN, since our DFT code can't add it with our PAW files that hold 4f electrons in the core."], "structure": {"cell": {"a": 7.805, "b": 13.518, "c": 9.232, "beta": 106.37}, "sites": [["Cs", "2a", 0, 0, 0], ["Cs", "4g", 0, 0.3331, 0], ["Tb", "4h", 0, 0.1666, 0.5], ["Y", "2d", 0, 0.5, 0.5], ["Te", "4i", 0.2311, 0, 0.692], ["Te", "8j", 0.2304, 0.3335, 0.6919]], "relaxed_in": "r²SCAN+rVV10", "before_relaxation": {"source": "a calculated one from the Alexandria database", "space_group": "C2/m", "cell": {"a": 7.907, "b": 13.696, "c": 9.303, "beta": 106.46}, "sites": [["Cs", "2a", 0, 0, 0], ["Cs", "4g", 0, 0.3331, 0], ["Tb", "4h", 0, 0.1666, 0.5], ["Y", "2d", 0, 0.5, 0.5], ["Te", "4i", 0.2307, 0, 0.6903], ["Te", "8j", 0.2298, 0.3336, 0.6901]]}}, "values": {"formation_energy_eV_per_atom": -1.67, "energy_above_hull_meV_per_atom": 2, "band_gap_eV": 1.52, "gap_is_direct": false, "least_direct_gap_eV": 2.11, "density_g_per_cm3": 5.58, "volume_Å3_per_atom": 38.94, "magnetic_order_without_4f_moments": "none", "formation_energy_with_spin_orbit_eV_per_atom": -1.657, "band_gap_with_spin_orbit_eV": 1.22, "least_direct_gap_with_spin_orbit_eV": 1.98, "dimensions_of_bonding": 3, "is_polar": false, "nearest_neighbours_Å": {"Y–Te": 3.1, "Tb–Te": 3.11, "Cs–Te": 3.77}, "neighbours": {"Cs1": "6 Te at 3.77 Å", "Cs2": "6 Te at 3.77 Å", "Tb": "6 Te at 3.11 Å [TbTe₆ octahedron, angles 87 to 93°]", "Y": "6 Te (4 at 3.10 and 2 at 3.11 Å) [YTe₆ octahedron]", "Te1": "1 Y at 3.11 Å, 2 Tb at 3.11 Å and 3 Cs at 3.77 Å", "Te2": "1 Y at 3.10 Å, 2 Tb at 3.11 Å and 3 Cs at 3.77 Å"}, "lowest_mixture_of_other_formulas": [{"formula": "CsTbTe2", "space_group": "P6_3/mmc", "share_of_atoms": 0.667, "formation_energy_eV_per_atom": -1.671, "structure_is_by_analogy": true}, {"formula": "CsYTe2", "space_group": "P6_3/mmc", "share_of_atoms": 0.333, "formation_energy_eV_per_atom": -1.673, "structure_is_by_analogy": true}], "energy_above_that_mixture_meV_per_atom": 2}, "notes_on_the_results": {"notes": ["Through its 6 Te, Tb shares edges with 3 Tb and 3 Y. Through its 6 Te, Y shares edges with 6 Tb. That count leaves out Cs.", "No moments survive from a start with parallel spins.", "The band gap is indirect, from Γ to the zone-boundary point k = (0.5, 0.5, −0.5). The least direct gap lies at a point near k = (0.51, 0.29, −0.46). Here k is in the reciprocal axes of the conventional cell.", "In VASP's r²SCAN, the gap with spin–orbit coupling is 1.27 eV, against 1.57 eV without it. Its band edges weren't searched for again with spin–orbit coupling, so its gap with that may be too wide."], "on_the_method": {"known_error": "On compounds with a large volume per atom in our tests, it missed measured formation enthalpies by 0.06 eV per atom and volumes by 1.7% on average. Its competing phases and elements may have used any of our builds. Put on one zero, their energies agreed within 0.13 meV per atom in nine of ten, but about one magnetic run in fifty ended in another state."}}, "run_times": {"relaxation_and_ground_state": ["The learned potential PET-OMat, first guess at the structure, which DFT may not use (12 atoms): 6 s on 4 vCPUs (Intel Xeon).", "Our DFT code, r²SCAN+rVV10 single point (12 atoms, 3×3×3 k-mesh, spin-polarised): 47 s on 4 vCPUs (Intel Xeon).", "Our DFT code, r²SCAN+rVV10 relaxation, 2 runs (12 atoms): 16 s (100 k-points, 2 steps) and 22 s (3×3×3 k-mesh, 6 steps) on 16 vCPUs (Intel Xeon).", "Our DFT code, r²SCAN+rVV10 single point with band energies, 3 runs (12 atoms, 3×3×3 k-mesh): from 16 s (bands at 57 k-points) to 19 s (bands at 65 k-points) on 16 vCPUs (Intel Xeon), summing to 52 s."]}}